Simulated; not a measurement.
{"formula": "C10H12Cl4MnN2", "space_group": "P-1", "property": "refractive index and optical absorption", "method": {"name": "r²SCAN+rVV10 by independent particles, moved to HSE06's gap, without excitons, local fields, phonons or spin–orbit coupling", "program": "dft", "known_error": "We have no test on magnets, and in our tests on 54 other crystals with direct gaps over 1.2 eV, it missed the refractive index measured below the gap by 3% on average."}, "notes": ["In a magnet one shift for all transitions is crude, and those within an ion's own shell, which colour many such crystals, are missing.", "The onsets share the error of HSE06's gap. We have no test on such magnets, and in our tests on 44 magnetic insulators of 3d metals HSE06 missed the measured gap by 0.7 eV on average.", "The remaining notes are on the crystal's structure and ground state.", "Without a U, the gap in r²SCAN+rVV10 of a compound with moments on an open d shell can be several times too narrow.", "r²SCAN+rVV10 can choose the wrong magnetic order, or give one to a crystal that really has none."], "caution": "The crystal's structure or ground state is in some doubt; see the notes after the results.", "structure": {"cell": {"a": 7.549, "b": 7.941, "c": 12.203, "alpha": 89.22, "beta": 83.46, "gamma": 80.4}, "sites": [["N", "2i", 0.2055, 0.3346, 0.4153], ["N", "2i", 0.2482, 0.7384, 0.9248], ["H", "2i", 0.0254, 0.5807, 0.6593], ["H", "2i", 0.072, 0.8956, 0.3716], ["H", "2i", 0.0935, 0.5484, 0.9216], ["H", "2i", 0.1247, 0.9488, 0.1861], ["H", "2i", 0.1626, 0.2524, 0.1504], ["H", "2i", 0.1627, 0.1456, 0.8504], ["H", "2i", 0.2175, 0.7308, 0.5216], ["H", "2i", 0.263, 0.0935, 0.6368], ["H", "2i", 0.2818, 0.3965, 0.3581], ["H", "2i", 0.3483, 0.6551, 0.9567], ["H", "2i", 0.4036, 0.929, 0.9236], ["H", "2i", 0.4327, 0.2504, 0.4924], ["Mn", "2i", 0.4459, 0.6752, 0.2204], ["C", "2i", 0.0088, 0.1696, 0.5682], ["C", "2i", 0.0174, 0.0385, 0.1555], ["C", "2i", 0.04, 0.2069, 0.1358], ["C", "2i", 0.0279, 0.3436, 0.4076], ["C", "2i", 0.0743, 0.7393, 0.5157], ["C", "2i", 0.0971, 0.6818, 0.9048], ["C", "2i", 0.1421, 0.015, 0.8644], ["C", "2i", 0.1926, 0.1629, 0.5733], ["C", "2i", 0.2756, 0.8991, 0.9052], ["C", "2i", 0.2898, 0.2477, 0.4947], ["Cl", "2i", 0.1614, 0.602, 0.2001], ["Cl", "2i", 0.391, 0.3196, 0.9552], ["Cl", "2i", 0.4069, 0.9463, 0.3014], ["Cl", "2i", 0.4151, 0.5424, 0.6708]], "relaxed_in": "r²SCAN+rVV10", "starting_structure": "a measured one from the Crystallography Open Database"}, "values": {"refractive_index_at_long_wavelengths": 1.69, "electronic_permittivity": 2.87, "refractive_index_at_589_nm": 1.73, "refractive_index_at_589_nm_by_polarisation": {"at 39° from c": 1.6, "at 34° from b": 1.77, "at 11° from a": 1.8}, "birefringence_at_long_wavelengths": 0.182, "birefringence_at_589_nm": 0.197, "abbe_number": 31, "onset_of_direct_absorption_at_1_per_μm_eV": 3.71, "onset_above_band_gap_eV": 0.1, "onset_of_direct_absorption_at_10_per_μm_eV": 5.29, "direct_absorption_at_589_nm_per_μm": 0, "efficiency_of_an_ideal_solar_cell_0.5_μm_thick_by_direct_absorption_percent": 0.5}, "ground_state": {"method": "r²SCAN+rVV10", "program": "dft", "energy_above_hull_meV_per_atom": 176, "magnetic_order": "ferromagnetic", "kind_of_order_is_decided_in_this_method": false}, "notes_on_the_results": {"notes": ["Every transition is moved up by 1.34 eV, which makes the least direct gap 3.61 eV, as in HSE06. That is also its band gap.", "The transition across r²SCAN+rVV10's least direct gap, at Γ, is forbidden or nearly so: its Kane energy 2|p|²/m is under 0.01 eV. The first transition at that point whose mean Kane energy is 1 eV or more lies 2.32 eV higher.", "Some polarisation reaches 1 per μm at 3.65 eV, and each has done so by 4.04 eV. But they don't all reach it at once until 4.64 eV.", "Up to 11 eV, the mean ε₂, smoothed by 0.1 eV, has peaks of 4.2 at 7.1 eV and 1.8 at 9.1 eV.", "The remaining notes are on the crystal's structure and ground state.", "Its volume ends 5% smaller than in the measured structure from which it began. The calculation leaves out thermal and zero-point expansion.", "The magnetic order is undecided, since the lowest states are too close to rank with confidence."]}, "run_times": {"this_property": ["HSE06 single point with band energies (58 atoms, 12 k-points, bands at 6 k-points, spin-polarised): 1.9 min on 32 vCPUs (Intel Xeon).", "r²SCAN+rVV10 single point with independent-particle optics (58 atoms, 60 k-points, 30-point k-mesh for the optics, 280 bands, k·p interpolation between the k-points, spin-polarised): 1.9 min on 16 vCPUs (AMD EPYC).", "r²SCAN+rVV10 single point with independent-particle optics (58 atoms, 60 k-points, 1 k-point for the optics, 89 empty bands, spin-polarised): 1.9 min on 16 vCPUs (AMD EPYC).", "Together these used 2.0 vCPU-hours."]}}